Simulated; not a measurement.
{"formula": "BaSeO4", "space_group": "Pnma", "property": "Seebeck coefficient against doping and temperature", "of": {"carriers": "electrons"}, "method": {"name": "Boltzmann equation at a constant relaxation time, on HSE06's bands with spin–orbit coupling, as our own script fitted them to its levels and r²SCAN's", "program": "The DFT code and BoltzTraP2 26.3.1", "known_error": "In our only tests with gaps over 1 eV in r²SCAN, on three oxides and TiCoSb, whose gaps reach 2.2 eV, it fell short of all 14 measured coefficients, typically by a third. Our checks add no k-points between the lines that a note describes, so a value can occasionally be off by several times what they show, above all where many bands cross near an edge, as in a supercell."}, "notes": ["Each mass is that of one parabolic band with as many electrons and the same conductivity or Seebeck coefficient.", "The values without an axis are for grains of all orientations side by side.", "While one sign of carrier conducts, the coefficient depends on how the relaxation time changes with energy, and not on its length. The second set of values has scattering in proportion to the density of states, which in doped crystals missed measurements by more, nearly always falling short, and sometimes had the wrong sign.", "The highest power factor is sought among the dopings of 10¹⁷ to 10²¹ per cm³ that give the coefficient the carriers' own sign, and leave the Fermi level within 0.5 eV of the gap.", "Doping only moves the Fermi level in the static crystal's bands, which is crude at 10²¹ per cm³. Phonon drag and polarons are left out, and whether the crystal can be so doped or so heated isn't calculated.", "The remaining notes are on the crystal's structure and ground state.", "The gap in r²SCAN is typically 20 to 30% too narrow, by our tests."], "caution": "Some of these results are doubtful; see the notes after them.", "structure": {"cell": {"a": 9.043, "b": 5.694, "c": 7.383}, "sites": [["Ba", "4c", 0.1819, 0.25, 0.1583], ["Se", "4c", 0.0649, 0.25, 0.6847], ["O", "4c", 0.2022, 0.25, 0.5388], ["O", "4c", 0.4018, 0.25, 0.911], ["O", "8d", 0.0808, 0.0158, 0.8157]], "relaxed_in": "r²SCAN", "starting_structure": "a measured one from the Crystallography Open Database"}, "values": {"net_doping_per_cm3": [1e+18, 1e+19, 1e+20, 1e+21], "seebeck_coefficient_microvolt_per_K": {"300 K": [-409, -218, -71, null], "600 K": [-500, -304, -129, null], "900 K": [-554, -357, -173, null]}, "seebeck_coefficient_with_scattering_by_density_of_states_microvolt_per_K": {"300 K": [-364, -176, -43, null], "600 K": [-450, -255, -87, null], "900 K": [-500, -304, -122, null]}, "seebeck_coefficient_by_axis_microvolt_per_K": {"a": {"300 K": [-409, -217, -71, null], "600 K": [-498, -303, -127, null], "900 K": [-551, -354, -169, null]}, "b": {"300 K": [-409, -218, -72, null], "600 K": [-501, -305, -131, null], "900 K": [-556, -359, -175, null]}, "c": {"300 K": [-410, -218, -72, null], "600 K": [-501, -305, -130, null], "900 K": [-556, -359, -174, null]}}, "conductivity_over_relaxation_time_1e18_per_ohm_m_s": {"300 K": [0.053, 0.52, 4.9, null], "600 K": [0.05, 0.5, 4.7, null], "900 K": [0.048, 0.47, 4.5, null]}, "conductivity_over_relaxation_time_by_axis_1e18_per_ohm_m_s": {"a": {"300 K": [0.051, 0.51, 4.7, null], "600 K": [0.048, 0.48, 4.5, null], "900 K": [0.045, 0.45, 4.3, null]}, "b": {"300 K": [0.054, 0.54, 5.0, null], "600 K": [0.052, 0.51, 4.9, null], "900 K": [0.049, 0.49, 4.7, null]}, "c": {"300 K": [0.053, 0.53, 4.9, null], "600 K": [0.051, 0.5, 4.8, null], "900 K": [0.048, 0.48, 4.6, null]}}, "fermi_level_above_the_conduction_band_bottom_eV": {"300 K": [-0.06, 0.01, 0.14, null], "600 K": [-0.17, -0.05, 0.12, null], "900 K": [-0.31, -0.12, 0.09, null]}, "conductivity_mass_in_electron_masses": {"300 K": [0.53, 0.54, 0.57, null], "600 K": [0.56, 0.56, 0.59, null], "900 K": [0.59, 0.59, 0.62, null]}, "seebeck_mass_in_electron_masses": {"300 K": [0.52, 0.52, 0.53, null], "600 K": [0.53, 0.53, 0.54, null], "900 K": [0.53, 0.53, 0.54, null]}, "highest_power_factor_over_relaxation_time_1e10_W_per_m_K2_s": {"300 K": 2.9, "600 K": 8.0, "900 K": 14}, "doping_at_that_power_factor_per_cm3": {"300 K": 3e+19, "600 K": 9e+19, "900 K": 2e+20}, "seebeck_coefficient_at_that_power_factor_microvolt_per_K": {"300 K": -134, "600 K": -134, "900 K": -141}, "gap_of_these_bands_eV": 6.16}, "ground_state": {"method": "r²SCAN", "program": "dft", "energy_above_hull_meV_per_atom": 0, "magnetic_order": "none"}, "notes_on_the_results": {"notes": ["The bands are r²SCAN's, corrected by a fit to HSE06's own levels at 36 k-points. Near the edges the fit misses a point that is left out of it by about 2 meV, on average.", "The bands have a gap of 6.16 eV, against a gap of 4.88 eV in r²SCAN with spin–orbit coupling.", "Within 0.3 eV of their bottom, the conduction bands have minima at Γ (one valley).", "The sums count the calculated bands' states within 1.2 eV of the band edges, with BoltzTraP2's limit on the Fermi function's argument (fd._FD_XMAX) set to 60. For the second set, our script finds the mean squared velocity at each energy in bins of 0.005 meV, on up to eight randomly shifted k-meshes.", "BoltzTraP2 interpolated the bands from 423 k-points that symmetry leaves distinct, and misses further points near the edges by about 1 meV. The crystal's lattice planes lie up to 9.0 Å apart, so each k-point near a band edge was put on a line of 16 across the zone, at right angles to those planes. As a check, the sums were repeated with lines of half as many, and with a Fourier series that is smoother from one line to the next, each time with other random shifts. That changes the given tables of Seebeck coefficients and conductivities by 1% or less, with a coefficient's size taken as at least 86 μV/K and at most 500.", "A null Seebeck coefficient at one doping is where the Fermi level would lie over 0.5 eV beyond the gap, which wasn't calculated."]}, "run_times": {"this_property": ["r²SCAN+SOC single point with band energies, 5 runs (24 atoms, 24 k-points): from 15 s (bands at 6 k-points) to 81 s (bands at 68 k-points) on 16 vCPUs (AMD EPYC), summing to 2.9 min.", "Gaussian-process model of a hybrid's correction to the bands, 3 runs: 1 to 2 s each on 4 vCPUs (AMD EPYC), summing to 5 s.", "HSE06+SOC single point with band energies, 4 runs (24 atoms, 12 k-points, light settings): from 73 s (bands at 6 k-points) to 86 s (bands at 9 k-points) on 32 vCPUs (AMD EPYC), summing to 5.1 min.", "r²SCAN+SOC single point with band energies, 5 runs (24 atoms, 24 k-points): from 76 s to 4.5 min (both of those: bands at 68 k-points) on 16 vCPUs (Intel Xeon), summing to 13 min.", "BoltzTraP2, band interpolation and Boltzmann transport, 3 runs (24 atoms, 23 bands): from 20 s (228 irreducible k-points) to 26 s (423 irreducible k-points) on 4 vCPUs (AMD EPYC), summing to 67 s.", "BoltzTraP2, band interpolation and search for valleys (24 atoms, 23 bands, 86 irreducible k-points): 3 s on 4 vCPUs (AMD EPYC).", "Together these used 7.0 vCPU-hours."]}}